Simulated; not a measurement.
{"formula": "AmMoO4Br", "space_group": "P-1", "property": "electric field gradients and quadrupole couplings", "method": {"name": "r²SCAN", "program": "dft", "known_error": "In our tests on 74 crystals, none a known magnet or with a U, 83 quadrupole couplings lay typically 10% from the measured ones, but small ones can be far off, and in four salts with nearly degenerate d orbitals Fe's Mössbauer splittings were mostly 1.6 to 3 times too large."}, "notes": ["The gradients are for atoms at rest. Vzz is the tensor's principal value of largest size. A coupling is the size of eQVzz/h, for the isotope's tabulated quadrupole moment Q (Stone, IAEA, INDC(NDS)-0833, 2021). A site's number counts its element's sites in the structure's order.", "Spin–orbit coupling is left out, which can move the gradients at and beside Am. In our tests it moved some heavy elements' by next to nothing, and Bi's in Bi₂Se₃ by over half.", "The gradients are those of the magnetic state, whose order, uneven filling of the orbitals or slight distortion can give a site a gradient or an asymmetry that the structure's symmetry forbids. Where it makes a site's atoms differ, the largest is given. An NQR line leaves out the hyperfine field of that order, which would split it.", "The remaining notes are on the crystal's structure and ground state.", "Nearly all the compounds of Am from which the hull is built are copies of like elements' compounds, so a missing competing phase is likelier than usual.", "A partly filled 5f shell has several states in r²SCAN, and a calculation can end in one that is up to 0.1 eV per atom above the lowest, with another gap and another ranking of the magnetic orders. In our tests against measurement, r²SCAN bound trivalent americium too weakly, by about 0.8 eV for each Am atom, and tetravalent by 0.4. So it can make americium divalent where it really isn't.", "The ground state's moments on americium are the spins alone, without the orbital moments that spin–orbit coupling brings. In trivalent americium, the usual kind, the orbital moment cancels the spin, so americium may really have no moment.", "r²SCAN puts the filled 5f levels of americium too high and the empty ones too low, so the real gap may be much wider than r²SCAN's, as it was by 1.5 to 2 eV in our tests of three dioxides.", "With spin–orbit coupling a gap in r²SCAN is usually too narrow, so it needn't be nearer the real one than the gap without.", "r²SCAN can choose the wrong magnetic order, or give one to a crystal that really has none."], "caution": "Some of these results are doubtful; see the notes after them.", "values": {"sites": {"Am1": {"Vzz_1e21_V_per_m2": null}, "Am2": {"Vzz_1e21_V_per_m2": null}, "Mo1": {"Vzz_1e21_V_per_m2": 7.47, "asymmetry": 0.08, "isotope": "95Mo", "quadrupole_coupling_size_MHz": 3.98, "highest_NQR_line_MHz": 1.19}, "Mo2": {"Vzz_1e21_V_per_m2": 5.64, "asymmetry": 0.6, "isotope": "95Mo", "quadrupole_coupling_size_MHz": 3.0, "highest_NQR_line_MHz": 0.849}, "O1": {"Vzz_1e21_V_per_m2": -3.45, "asymmetry": 0.79, "isotope": "17O", "quadrupole_coupling_size_MHz": 2.14, "highest_NQR_line_MHz": 0.585}, "O2": {"Vzz_1e21_V_per_m2": -3.58, "asymmetry": 0.64, "isotope": "17O", "quadrupole_coupling_size_MHz": 2.22, "highest_NQR_line_MHz": 0.623}, "O3": {"Vzz_1e21_V_per_m2": 3.37, "asymmetry": 0.8, "isotope": "17O", "quadrupole_coupling_size_MHz": 2.08, "highest_NQR_line_MHz": 0.57}, "O4": {"Vzz_1e21_V_per_m2": 2.26, "asymmetry": 0.78, "isotope": "17O", "quadrupole_coupling_size_MHz": 1.4, "highest_NQR_line_MHz": 0.384}, "O5": {"Vzz_1e21_V_per_m2": 2.92, "asymmetry": 0.78, "isotope": "17O", "quadrupole_coupling_size_MHz": 1.81, "highest_NQR_line_MHz": 0.496}, "O6": {"Vzz_1e21_V_per_m2": 2.88, "asymmetry": 0.93, "isotope": "17O", "quadrupole_coupling_size_MHz": 1.78, "highest_NQR_line_MHz": 0.477}, "O7": {"Vzz_1e21_V_per_m2": 2.51, "asymmetry": 0.96, "isotope": "17O", "quadrupole_coupling_size_MHz": 1.55, "highest_NQR_line_MHz": 0.413}, "O8": {"Vzz_1e21_V_per_m2": -2.61, "asymmetry": 0.9, "isotope": "17O", "quadrupole_coupling_size_MHz": 1.61, "highest_NQR_line_MHz": 0.433}, "Br1": {"Vzz_1e21_V_per_m2": 6.94, "asymmetry": 0.93, "Vzz_axis": "at 35° to its shortest bond (to Am)", "isotope": "79Br", "quadrupole_coupling_size_MHz": 51.8, "highest_NQR_line_MHz": 29.4}, "Br2": {"Vzz_1e21_V_per_m2": 11.4, "asymmetry": 0.32, "Vzz_axis": "at 20° to its shortest bond (to Am)", "isotope": "79Br", "quadrupole_coupling_size_MHz": 84.8, "highest_NQR_line_MHz": 43.1}}}, "structure": {"cell": {"a": 6.976, "b": 7.378, "c": 11.153, "alpha": 105.7, "beta": 106.88, "gamma": 93.12}, "sites": [["Am", "2i", 0.1131, 0.3474, 0.2308], ["Am", "2i", 0.1552, 0.1285, 0.729], ["Mo", "2i", 0.2266, 0.8117, 0.1347], ["Mo", "2i", 0.275, 0.5992, 0.6285], ["O", "2i", 0.1037, 0.0155, 0.1759], ["O", "2i", 0.1167, 0.6544, 0.203], ["O", "2i", 0.1583, 0.7966, 0.6988], ["O", "2i", 0.1681, 0.725, 0.9643], ["O", "2i", 0.1755, 0.5172, 0.4564], ["O", "2i", 0.2163, 0.4263, 0.7004], ["O", "2i", 0.4631, 0.3429, 0.3288], ["O", "2i", 0.4894, 0.8635, 0.2078], ["Br", "2i", 0.242, 0.0323, 0.4786], ["Br", "2i", 0.3145, 0.293, 0.0219]], "relaxed_in": "r²SCAN", "starting_structure": "a guess, made by putting other elements into another crystal's structure, with its cell estimated from like compounds, by learned potentials and a fit to DFT's volumes"}, "ground_state": {"method": "r²SCAN", "program": "dft", "energy_above_hull_meV_per_atom": 0, "magnetic_order": "antiferromagnetic"}, "notes_on_the_results": {"notes": ["In 10²¹ V/m², Vzz comes out as −23.2 (asymmetry 0.78) at Am1 and +17.4 (asymmetry 0.97) at Am2. That isn't given as a value, since the f shell may be partly filled, and this calculation can't be relied on for which of its orbitals are filled.", "By Löwdin's projections, Br1's p orbital along the axis of Vzz holds 1.73 electrons, and the two across it 1.81 each on average; Br2's p orbital along the axis of Vzz holds 1.72 electrons, and the two across it 1.84 each on average. These counts move charge from anions to cations, so they compare only between sites with like neighbours, and to about 0.03 electron. In our tests an imbalance of under 0.2 electron followed the gradient poorly.", "Where the asymmetry is near 1, Vzz's sign and axis say little.", "The remaining notes are on the crystal's structure and ground state.", "The ground state's band edges weren't searched for again with spin–orbit coupling, so its gap with that may be too wide."]}, "run_times": {"this_property": ["r²SCAN single point with electric field gradients (56 atoms, 48 k-points, spin-polarised): 6.5 min on 16 vCPUs (Intel Xeon).", "r²SCAN single point (56 atoms, 48 k-points, spin-polarised): 12 min on 16 vCPUs (Intel Xeon).", "Together these used 4.9 vCPU-hours."]}}